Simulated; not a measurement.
{"material": "amorphous Nb₀.₇La₀.₃O₂.₂ on AlGaAs₂", "family": "amorphous insulators on silicon, germanium and other cubic channels", "design": {"channel": "AlGaAs2", "host": "Nb", "guest": "La", "share": 0.3, "nitrogen": 0}, "what": "one periodic stack of amorphous Nb₀.₇La₀.₃O₂.₂ and AlGaAs₂(001), with two interfaces", "formula": "Al24Ga24La12Nb28As40O100", "method": "A stack is periodic, with two abrupt interfaces on AlGaAs₂(001), and has no native oxide, interlayer, hydrogen or fixed charge. Both of the channel's faces end in Al and Ga. The insulator has just enough extra anions to take the electrons of the faces' cut bonds. The channel is an unstrained, ordered cell of eight atoms, and not a random alloy. The insulator was melted and quenched between the faces by the learned potential PET-MAD, with every mass set to 25 u, under restraints that keep the channel whole, its back bonds free of anions, the anions apart and the film unpolarised. Then r²SCAN relaxed it for up to about eight steps at one k-point, with the channel's inner planes held, and lined up the two sides by the potentials at their atoms. The insulator's edges are medians over 6 cells of the glass alone, which PET-MAD quenched and r²SCAN relaxed. They are from PBE0 with 1/ε∞ of exact exchange, in one snapshot of PET-MAD's zero-point and 300 K vibrations. The channel's edges are HSE06's at r²SCAN's lattice, with the valence edge raised as spin–orbit coupling raises r²SCAN's. The code is our DFT code, but for the channel's lattice and spin–orbit shift and the glass's ε∞, which are VASP's.", "check_against_measurements": {"summary": "This method failed its check, against internal photoemission from one group on 12 channels and photoemission from seven groups on silicon. Between channels, a change in the insulator's conduction edge over the channel's valence edge was 0.68 eV off (root mean square), where 0.5 was allowed and predicting no change gives 0.70. A change of insulator was 0.69 eV off for electrons, against 0.64, and 0.87 for holes, against 0.92. Without silica, both were about twice as far off as predicting no change. Against internal photoemission, the conduction edges of insulators other than silica lay 0.5 eV too low on silicon, on average, and 0.5 eV too high on germanium. Barriers for holes were 0.7 eV too high on average, and Al₂O₃'s and HfO₂'s on silicon 0.9 to 2.3 eV too high. Nine of the alloy channels weren't compared, SiGe among them. The channel's gap, which the barrier for electrons subtracts, is unchecked, as are the density, the permittivity and the bonds.", "properties": {}}, "caveats": ["The potential feels no long-range field, and it sets where the ions near the interface end up, and so the interface's dipole. Melting eight pairs again in r²SCAN moved their mean barriers by up to 0.7 eV, and the standard errors leave that out.", "A stack has a gap if r²SCAN gives it over 0.3 eV at its one k-point. The others are averaged in, and the mean is unsound if they are the majority.", "By our own rule, a cell is partly crystallised if its cations' strongest Bragg peak is over half a perfect crystal's. Glassy ones have 0.15 to 0.4 of it, and some lie between.", "The hybrid's gaps of these glasses can miss those of real films by about 2 eV either way. Silica's is 9.9 eV against a measured 8.9 (Afanas'ev and Stesmans, 2000)."], "this_stack": {"electron_barrier_ev": 0.272, "hole_barrier_ev": 3.395, "r2scan_gap_at_one_k_point_ev": 1.098}, "mean_of_all_stacks": {"electron_barrier_ev": 0.365, "hole_barrier_ev": 3.302, "percent_with_a_gap": 100.0}, "partly_crystallised": false, "strongest_bragg_peak_of_the_cations": 0.212, "mean_atom_of_the_channel_faces": {"bonds_to_insulator_anions": 2.125, "bonds_to_insulator_cations": 0.062, "bonds_along_the_face": 0.0, "share_with_under_four_bonds": 0.0}, "largest_force_left_ev_angstrom": 0.244, "quench_ps": 13.8, "structure_from_learned_potential": {"lattice_angstrom": [[11.347, 0.0, 0.0], [0.0, 11.347, 0.0], [0.0, 0.0, 34.414]], "sites_fractional": [["Al", 0.0022, 0.0193, 0.4268], ["Ga", 0.2321, 0.2482, 0.4091], ["Al", 0.0072, 0.5222, 0.4247], ["Ga", 0.2113, 0.7494, 0.4135], ["Al", 0.5339, 0.0171, 0.4106], ["Ga", 0.748, 0.2446, 0.4005], ["Al", 0.528, 0.5136, 0.4217], ["Ga", 0.7332, 0.7204, 0.4078], ["As", 0.1156, 0.3856, 0.3707], ["As", 0.3766, 0.1211, 0.3735], ["As", 0.1139, 0.8915, 0.3716], ["As", 0.3703, 0.6218, 0.3802], ["As", 0.6187, 0.3844, 0.3697], ["As", 0.8853, 0.1143, 0.3701], ["As", 0.6284, 0.8714, 0.3697], ["As", 0.8812, 0.6163, 0.3705], ["Al", 0.0031, 0.2524, 0.3296], ["Ga", 0.251, 0.9969, 0.3303], ["Al", 0.0012, 0.7542, 0.3307], ["Ga", 0.2519, 0.5001, 0.3318], ["Al", 0.4959, 0.249, 0.3302], ["Ga", 0.7527, 0.9979, 0.3287], ["Al", 0.4915, 0.7448, 0.3323], ["Ga", 0.7521, 0.501, 0.3284], ["As", 0.1246, 0.125, 0.2885], ["As", 0.3754, 0.375, 0.2885], ["As", 0.1246, 0.625, 0.2885], ["As", 0.3754, 0.875, 0.2885], ["As", 0.6246, 0.125, 0.2885], ["As", 0.8754, 0.375, 0.2885], ["As", 0.6246, 0.625, 0.2885], ["As", 0.8754, 0.875, 0.2885], ["Al", 0.0, 0.0, 0.2473], ["Ga", 0.25, 0.25, 0.2473], ["Al", 0.0, 0.5, 0.2473], ["Ga", 0.25, 0.75, 0.2473], ["Al", 0.5, 0.0, 0.2473], ["Ga", 0.75, 0.25, 0.2473], ["Al", 0.5, 0.5, 0.2473], ["Ga", 0.75, 0.75, 0.2473], ["As", 0.1246, 0.375, 0.2061], ["As", 0.3754, 0.125, 0.2061], ["As", 0.1246, 0.875, 0.2061], ["As", 0.3754, 0.625, 0.2061], ["As", 0.6246, 0.375, 0.2061], ["As", 0.8754, 0.125, 0.2061], ["As", 0.6246, 0.875, 0.2061], ["As", 0.8754, 0.625, 0.2061], ["Al", 0.0, 0.25, 0.1649], ["Ga", 0.25, 0.0, 0.1649], ["Al", 0.0, 0.75, 0.1649], ["Ga", 0.25, 0.5, 0.1649], ["Al", 0.5, 0.25, 0.1649], ["Ga", 0.75, 0.0, 0.1649], ["Al", 0.5, 0.75, 0.1649], ["Ga", 0.75, 0.5, 0.1649], ["As", 0.1246, 0.125, 0.1236], ["As", 0.3754, 0.375, 0.1236], ["As", 0.1246, 0.625, 0.1236], ["As", 0.3754, 0.875, 0.1236], ["As", 0.6246, 0.125, 0.1236], ["As", 0.8754, 0.375, 0.1236], ["As", 0.6246, 0.625, 0.1236], ["As", 0.8754, 0.875, 0.1236], ["Al", 0.9985, 0.0006, 0.0808], ["Ga", 0.2459, 0.2554, 0.0822], ["Al", 0.9959, 0.5, 0.0808], ["Ga", 0.2472, 0.7561, 0.0818], ["Al", 0.4988, 0.9991, 0.0815], ["Ga", 0.7523, 0.252, 0.0812], ["Al", 0.4985, 0.4975, 0.0837], ["Ga", 0.7479, 0.7555, 0.0815], ["As", 0.1137, 0.3667, 0.0391], ["As", 0.3787, 0.1364, 0.0423], ["As", 0.1196, 0.8753, 0.0375], ["As", 0.3761, 0.6249, 0.0452], ["As", 0.617, 0.3729, 0.0409], ["As", 0.881, 0.1311, 0.0385], ["As", 0.6177, 0.8714, 0.0384], ["As", 0.8763, 0.6351, 0.0401], ["Al", 0.0231, 0.2245, 0.9904], ["Ga", 0.2434, 0.0211, 0.0044], ["Al", 0.0247, 0.7203, 0.9936], ["Ga", 0.2305, 0.5182, 0.0077], ["Al", 0.5248, 0.2255, 0.997], ["Ga", 0.7359, 0.018, 0.0027], ["Al", 0.5128, 0.7149, 0.9993], ["Ga", 0.7236, 0.5265, 0.0065], ["O", 0.2059, 0.1441, 0.7285], ["La", 0.9293, 0.6673, 0.7439], ["O", 0.429, 0.4375, 0.7913], ["O", 0.9472, 0.4497, 0.8865], ["La", 0.7334, 0.4523, 0.4865], ["Nb", 0.186, 0.1175, 0.916], ["Nb", 0.4358, 0.7054, 0.6254], ["O", 0.8967, 0.6376, 0.6704], ["O", 0.0955, 0.1361, 0.8739], ["Nb", 0.7301, 0.109, 0.4799], ["O", 0.4365, 0.496, 0.903], ["Nb", 0.6975, 0.2185, 0.8465], ["O", 0.5014, 0.5524, 0.594], ["O", 0.7242, 0.4866, 0.6118], ["O", 0.3521, 0.3644, 0.5515], ["O", 0.3083, 0.3074, 0.45], ["La", 0.3559, 0.0395, 0.6923], ["O", 0.6882, 0.615, 0.5344], ["O", 0.3126, 0.4444, 0.9679], ["Nb", 0.1953, 0.4636, 0.6706], ["O", 0.545, 0.1586, 0.8577], ["Nb", 0.3825, 0.8131, 0.764], ["O", 0.1314, 0.6199, 0.9858], ["O", 0.08, 0.1485, 0.5927], ["O", 0.1394, 0.8407, 0.8461], ["La", 0.6316, 0.5318, 0.7822], ["Nb", 0.3565, 0.9306, 0.4853], ["Nb", 0.902, 0.3503, 0.715], ["O", 0.8207, 0.9699, 0.9592], ["O", 0.9818, 0.7719, 0.9476], ["O", 0.0084, 0.2639, 0.5178], ["O", 0.4176, 0.8746, 0.8901], ["Nb", 0.3945, 0.4819, 0.8411], ["O", 0.9511, 0.4903, 0.5793], ["Nb", 0.8809, 0.1635, 0.7842], ["O", 0.0857, 0.6562, 0.4361], ["O", 0.1948, 0.5315, 0.5511], ["O", 0.0752, 0.3708, 0.7023], ["O", 0.048, 0.3956, 0.452], ["Nb", 0.0924, 0.9981, 0.6114], ["O", 0.503, 0.8948, 0.7183], ["O", 0.0161, 0.6673, 0.8709], ["O", 0.2169, 0.726, 0.9065], ["O", 0.6601, 0.3562, 0.8247], ["Nb", 0.841, 0.3714, 0.9232], ["O", 0.4324, 0.8443, 0.5219], ["O", 0.2124, 0.2776, 0.7993], ["O", 0.3996, 0.946, 0.7916], ["Nb", 0.8869, 0.5197, 0.6277], ["La", 0.6045, 0.7752, 0.4943], ["O", 0.2515, 0.8358, 0.4579], ["O", 0.5717, 0.7639, 0.5985], ["O", 0.1434, 0.9005, 0.5726], ["O", 0.2499, 0.3612, 0.6362], ["O", 0.6817, 0.9768, 0.5029], ["Nb", 0.7819, 0.9117, 0.9107], ["La", 0.3716, 0.1387, 0.8233], ["O", 0.0966, 0.1469, 0.437], ["Nb", 0.3667, 0.5303, 0.5552], ["O", 0.2865, 0.3912, 0.7223], ["Nb", 0.3213, 0.8353, 0.9289], ["O", 0.6198, 0.622, 0.9791], ["O", 0.0638, 0.6495, 0.7928], ["O", 0.4473, 0.1992, 0.7651], ["O", 0.8917, 0.5658, 0.4593], ["La", 0.0858, 0.3309, 0.8534], ["O", 0.7787, 0.7406, 0.8838], ["O", 0.6414, 0.1204, 0.431], ["O", 0.3002, 0.716, 0.7987], ["O", 0.74, 0.5154, 0.8964], ["O", 0.6741, 0.2343, 0.5078], ["O", 0.4884, 0.9321, 0.4507], ["O", 0.5014, 0.6984, 0.7538], ["O", 0.9438, 0.8402, 0.7048], ["O", 0.4358, 0.5761, 0.5116], ["O", 0.7336, 0.268, 0.9019], ["O", 0.0748, 0.5127, 0.6377], ["O", 0.3341, 0.0842, 0.4988], ["O", 0.6303, 0.8592, 0.9265], ["O", 0.9789, 0.733, 0.5188], ["O", 0.8256, 0.2142, 0.7294], ["O", 0.5199, 0.5938, 0.8412], ["Nb", 0.4516, 0.3192, 0.7298], ["O", 0.8244, 0.2983, 0.4485], ["O", 0.9363, 0.932, 0.6249], ["Nb", 0.3594, 0.365, 0.9251], ["O", 0.3619, 0.3291, 0.8632], ["O", 0.1328, 0.6287, 0.7093], ["O", 0.6177, 0.113, 0.981], ["O", 0.9667, 0.039, 0.7824], ["O", 0.4453, 0.2234, 0.6869], ["O", 0.2313, 0.5296, 0.8462], ["O", 0.3314, 0.1037, 0.8942], ["La", 0.1228, 0.3459, 0.5758], ["O", 0.4637, 0.2584, 0.95], ["Nb", 0.6706, 0.6254, 0.5877], ["O", 0.556, 0.4141, 0.4597], ["O", 0.5845, 0.408, 0.7296], ["Nb", 0.9509, 0.7363, 0.4679], ["O", 0.7947, 0.4394, 0.9681], ["O", 0.3598, 0.8239, 0.6526], ["O", 0.0998, 0.7731, 0.6432], ["Nb", 0.9898, 0.2526, 0.4667], ["O", 0.9375, 0.9141, 0.8835], ["O", 0.1385, 0.1267, 0.9744], ["La", 0.5294, 0.0524, 0.9184], ["O", 0.4266, 0.7375, 0.9574], ["O", 0.7225, 0.0374, 0.8849], ["O", 0.7886, 0.7808, 0.4569], ["O", 0.2016, 0.0109, 0.6509], ["O", 0.6238, 0.6284, 0.4373], ["O", 0.0017, 0.2971, 0.765], ["O", 0.8769, 0.3833, 0.6608], ["Nb", 0.1675, 0.2843, 0.7474], ["Nb", 0.0563, 0.8176, 0.9006], ["Nb", 0.1627, 0.6878, 0.8313], ["Nb", 0.8797, 0.8096, 0.6585], ["O", 0.3197, 0.6839, 0.5865], ["O", 0.7206, 0.8374, 0.6715], ["O", 0.8939, 0.0878, 0.4649], ["O", 0.8394, 0.475, 0.7397], ["O", 0.3037, 0.6036, 0.6615], ["O", 0.5437, 0.6639, 0.6705], ["O", 0.9568, 0.2726, 0.947], ["O", 0.8205, 0.5876, 0.8162], ["O", 0.3422, 0.9729, 0.9635], ["O", 0.0028, 0.884, 0.4509], ["Nb", 0.855, 0.6004, 0.8673], ["O", 0.2638, 0.8425, 0.7239], ["O", 0.1612, 0.9399, 0.9215], ["O", 0.2021, 0.2952, 0.9167], ["O", 0.726, 0.122, 0.8013], ["O", 0.8903, 0.2425, 0.8346], ["La", 0.5818, 0.6581, 0.9077], ["Nb", 0.6051, 0.7661, 0.7079], ["La", 0.4296, 0.2752, 0.4951], ["O", 0.8193, 0.6905, 0.6049], ["Nb", 0.2097, 0.7407, 0.6807], ["La", 0.1003, 0.6974, 0.5741], ["O", 0.7226, 0.7042, 0.74]]}, "structure_after_r2scan": {"lattice_angstrom": [[11.347, 0.0, 0.0], [0.0, 11.347, 0.0], [0.0, 0.0, 34.414]], "sites_fractional": [["Al", 0.9978, 0.0258, 0.4264], ["Ga", 0.2264, 0.2501, 0.4096], ["Al", 0.0004, 0.5263, 0.4243], ["Ga", 0.2068, 0.7516, 0.4138], ["Al", 0.5333, 0.0186, 0.4104], ["Ga", 0.7456, 0.2502, 0.4024], ["Al", 0.5237, 0.5183, 0.4209], ["Ga", 0.7296, 0.7255, 0.409], ["As", 0.1134, 0.3888, 0.3708], ["As", 0.3736, 0.1233, 0.3744], ["As", 0.1119, 0.8936, 0.3716], ["As", 0.3667, 0.6255, 0.3804], ["As", 0.617, 0.3868, 0.3703], ["As", 0.8803, 0.1189, 0.3711], ["As", 0.6274, 0.8735, 0.3695], ["As", 0.8763, 0.62, 0.3709], ["Al", 0.0023, 0.2531, 0.3299], ["Ga", 0.2507, 0.9976, 0.3303], ["Al", 0.0003, 0.7544, 0.3306], ["Ga", 0.2518, 0.5006, 0.3315], ["Al", 0.4953, 0.2491, 0.3306], ["Ga", 0.7527, 0.9988, 0.3286], ["Al", 0.4913, 0.7455, 0.3322], ["Ga", 0.7515, 0.5008, 0.3284], ["As", 0.1246, 0.125, 0.2885], ["As", 0.3754, 0.375, 0.2885], ["As", 0.1246, 0.625, 0.2885], ["As", 0.3754, 0.875, 0.2885], ["As", 0.6246, 0.125, 0.2885], ["As", 0.8754, 0.375, 0.2885], ["As", 0.6246, 0.625, 0.2885], ["As", 0.8754, 0.875, 0.2885], ["Al", 0.0, 0.0, 0.2473], ["Ga", 0.25, 0.25, 0.2473], ["Al", 0.0, 0.5, 0.2473], ["Ga", 0.25, 0.75, 0.2473], ["Al", 0.5, 0.0, 0.2473], ["Ga", 0.75, 0.25, 0.2473], ["Al", 0.5, 0.5, 0.2473], ["Ga", 0.75, 0.75, 0.2473], ["As", 0.1246, 0.375, 0.2061], ["As", 0.3754, 0.125, 0.2061], ["As", 0.1246, 0.875, 0.2061], ["As", 0.3754, 0.625, 0.2061], ["As", 0.6246, 0.375, 0.2061], ["As", 0.8754, 0.125, 0.2061], ["As", 0.6246, 0.875, 0.2061], ["As", 0.8754, 0.625, 0.2061], ["Al", 0.0, 0.25, 0.1649], ["Ga", 0.25, 0.0, 0.1649], ["Al", 0.0, 0.75, 0.1649], ["Ga", 0.25, 0.5, 0.1649], ["Al", 0.5, 0.25, 0.1649], ["Ga", 0.75, 0.0, 0.1649], ["Al", 0.5, 0.75, 0.1649], ["Ga", 0.75, 0.5, 0.1649], ["As", 0.1246, 0.125, 0.1236], ["As", 0.3754, 0.375, 0.1236], ["As", 0.1246, 0.625, 0.1236], ["As", 0.3754, 0.875, 0.1236], ["As", 0.6246, 0.125, 0.1236], ["As", 0.8754, 0.375, 0.1236], ["As", 0.6246, 0.625, 0.1236], ["As", 0.8754, 0.875, 0.1236], ["Al", 0.0013, 0.9989, 0.0807], ["Ga", 0.2484, 0.2534, 0.0819], ["Al", 0.9979, 0.4977, 0.0803], ["Ga", 0.2486, 0.7541, 0.082], ["Al", 0.501, 0.9965, 0.0816], ["Ga", 0.7548, 0.2503, 0.0818], ["Al", 0.4996, 0.496, 0.0838], ["Ga", 0.7515, 0.7512, 0.0814], ["As", 0.1167, 0.3647, 0.0381], ["As", 0.3827, 0.1336, 0.0418], ["As", 0.1227, 0.8728, 0.0369], ["As", 0.3775, 0.6231, 0.0448], ["As", 0.6192, 0.3691, 0.0418], ["As", 0.8874, 0.1328, 0.0387], ["As", 0.6202, 0.8664, 0.0387], ["As", 0.8815, 0.6332, 0.0384], ["Al", 0.0334, 0.2179, 0.9893], ["Ga", 0.2529, 0.0126, 0.0037], ["Al", 0.03, 0.722, 0.9915], ["Ga", 0.2325, 0.5177, 0.0067], ["Al", 0.5336, 0.2194, 0.9978], ["Ga", 0.7443, 0.0123, 0.0055], ["Al", 0.5189, 0.7077, 0.9996], ["Ga", 0.7298, 0.5175, 0.0068], ["O", 0.2403, 0.1185, 0.7387], ["La", 0.9493, 0.6398, 0.7497], ["O", 0.4457, 0.4176, 0.7898], ["O", 0.9529, 0.4348, 0.8858], ["La", 0.7266, 0.4641, 0.486], ["Nb", 0.202, 0.1052, 0.9153], ["Nb", 0.4412, 0.6916, 0.6259], ["O", 0.9092, 0.628, 0.6698], ["O", 0.1101, 0.1201, 0.8733], ["Nb", 0.7257, 0.1156, 0.4806], ["O", 0.4406, 0.4952, 0.9046], ["Nb", 0.7166, 0.1898, 0.847], ["O", 0.4687, 0.5412, 0.6008], ["O", 0.7368, 0.5323, 0.6194], ["O", 0.3382, 0.3803, 0.5476], ["O", 0.3003, 0.318, 0.4497], ["La", 0.3813, 0.0207, 0.696], ["O", 0.7107, 0.6377, 0.538], ["O", 0.3136, 0.4329, 0.9684], ["Nb", 0.2132, 0.4415, 0.674], ["O", 0.5641, 0.1273, 0.857], ["Nb", 0.3993, 0.7915, 0.767], ["O", 0.1409, 0.6253, 0.9833], ["O", 0.0813, 0.1714, 0.6037], ["O", 0.1396, 0.8216, 0.8422], ["La", 0.6514, 0.5088, 0.783], ["Nb", 0.3541, 0.9365, 0.483], ["Nb", 0.9224, 0.3155, 0.7179], ["O", 0.836, 0.9559, 0.9645], ["O", 0.9847, 0.7707, 0.9447], ["O", 0.0175, 0.2697, 0.5194], ["O", 0.4378, 0.8576, 0.8911], ["Nb", 0.4138, 0.4618, 0.8408], ["O", 0.9479, 0.4873, 0.5856], ["Nb", 0.9008, 0.1255, 0.7871], ["O", 0.0804, 0.6595, 0.436], ["O", 0.1886, 0.5517, 0.5574], ["O", 0.0922, 0.3337, 0.7047], ["O", 0.0368, 0.3986, 0.4515], ["Nb", 0.0989, 0.0198, 0.6205], ["O", 0.518, 0.8729, 0.7215], ["O", 0.0261, 0.6511, 0.8735], ["O", 0.2313, 0.7156, 0.8997], ["O", 0.6813, 0.324, 0.8225], ["Nb", 0.845, 0.3595, 0.9237], ["O", 0.4284, 0.8593, 0.522], ["O", 0.2353, 0.2714, 0.803], ["O", 0.4144, 0.9279, 0.7925], ["Nb", 0.9008, 0.4945, 0.6365], ["La", 0.5978, 0.7789, 0.4964], ["O", 0.2478, 0.8364, 0.4583], ["O", 0.5835, 0.7586, 0.6017], ["O", 0.1347, 0.9237, 0.5796], ["O", 0.2713, 0.3527, 0.637], ["O", 0.6775, 0.9825, 0.5031], ["Nb", 0.8005, 0.8955, 0.9161], ["La", 0.3891, 0.1215, 0.8237], ["O", 0.0937, 0.1525, 0.437], ["Nb", 0.3619, 0.5445, 0.5566], ["O", 0.3012, 0.3694, 0.7239], ["Nb", 0.3316, 0.8216, 0.9272], ["O", 0.6258, 0.6138, 0.9796], ["O", 0.0874, 0.6063, 0.7979], ["O", 0.4805, 0.1783, 0.7669], ["O", 0.8867, 0.5715, 0.4595], ["La", 0.0905, 0.3152, 0.8535], ["O", 0.7924, 0.7284, 0.8863], ["O", 0.638, 0.1231, 0.4315], ["O", 0.3238, 0.6949, 0.8049], ["O", 0.7506, 0.5048, 0.8986], ["O", 0.6651, 0.2387, 0.5084], ["O", 0.4875, 0.9287, 0.4494], ["O", 0.5232, 0.6804, 0.7577], ["O", 0.9712, 0.8165, 0.7132], ["O", 0.4462, 0.5995, 0.5163], ["O", 0.7424, 0.2538, 0.9015], ["O", 0.0794, 0.4749, 0.6436], ["O", 0.3296, 0.0912, 0.4944], ["O", 0.6469, 0.8474, 0.9308], ["O", 0.9821, 0.7425, 0.5186], ["O", 0.8481, 0.1787, 0.7324], ["O", 0.5442, 0.5662, 0.842], ["Nb", 0.4721, 0.3013, 0.7327], ["O", 0.8181, 0.3011, 0.4509], ["O", 0.9539, 0.9552, 0.6423], ["Nb", 0.3715, 0.3605, 0.9261], ["O", 0.4057, 0.3133, 0.8645], ["O", 0.1445, 0.6016, 0.7109], ["O", 0.627, 0.1062, 0.9824], ["O", 0.9907, 0.0039, 0.7864], ["O", 0.4589, 0.2073, 0.6893], ["O", 0.251, 0.5052, 0.8498], ["O", 0.3473, 0.0863, 0.8934], ["La", 0.127, 0.3568, 0.5771], ["O", 0.4755, 0.2533, 0.9508], ["Nb", 0.7221, 0.6693, 0.5908], ["O", 0.5476, 0.4228, 0.4603], ["O", 0.6061, 0.3865, 0.7293], ["Nb", 0.9481, 0.7424, 0.4678], ["O", 0.795, 0.4187, 0.9697], ["O", 0.3592, 0.8043, 0.6581], ["O", 0.1018, 0.7642, 0.648], ["Nb", 0.9882, 0.2551, 0.4686], ["O", 0.946, 0.9074, 0.8812], ["O", 0.1493, 0.1197, 0.9729], ["La", 0.5457, 0.0385, 0.9205], ["O", 0.4317, 0.7244, 0.9575], ["O", 0.7413, 0.0235, 0.891], ["O", 0.7845, 0.7847, 0.458], ["O", 0.2181, 0.0184, 0.6567], ["O", 0.6208, 0.631, 0.4381], ["O", 0.0232, 0.2619, 0.769], ["O", 0.8791, 0.3527, 0.6647], ["Nb", 0.1882, 0.2609, 0.7515], ["Nb", 0.0639, 0.8116, 0.8971], ["Nb", 0.1828, 0.6662, 0.8351], ["Nb", 0.9078, 0.8098, 0.6656], ["O", 0.327, 0.7084, 0.5867], ["O", 0.7462, 0.8235, 0.6778], ["O", 0.8923, 0.0944, 0.4664], ["O", 0.8686, 0.4427, 0.7436], ["O", 0.3073, 0.5892, 0.6615], ["O", 0.5541, 0.6582, 0.6734], ["O", 0.9685, 0.2655, 0.9457], ["O", 0.835, 0.5778, 0.817], ["O", 0.3491, 0.9596, 0.9624], ["O", 0.997, 0.8897, 0.4501], ["Nb", 0.8666, 0.5885, 0.8687], ["O", 0.2746, 0.8135, 0.7293], ["O", 0.173, 0.926, 0.9193], ["O", 0.2211, 0.2823, 0.9131], ["O", 0.7481, 0.0814, 0.8044], ["O", 0.9049, 0.2138, 0.8361], ["La", 0.5921, 0.6487, 0.909], ["Nb", 0.6239, 0.7457, 0.7112], ["La", 0.4228, 0.2814, 0.494], ["O", 0.8617, 0.7444, 0.603], ["Nb", 0.2179, 0.7234, 0.6838], ["La", 0.0945, 0.723, 0.5758], ["O", 0.7423, 0.6684, 0.7406]]}, "definitions": "The barrier for holes is the channel's valence edge less the insulator's, and that for electrons is the insulator's conduction edge less the channel's. By our own rule, the glass's valence edge passes over one filled level for every 20 anions, which in oxides usually puts it 0.2 to 0.7 eV under the highest, and with nitrogen can put it further. Its conduction edge passes over up to as many empty levels that are spread over fewer than ten atoms.", "run_times": ["r²SCAN and HSE06 on the channel's crystal in our DFT code (8 atoms): 41 s on 16 vCPUs (AMD EPYC).", "melt, quench and vibrations of the glass with PET-MAD, 6 runs (96 atoms): 1,632 to 2,655 s each on 4 vCPUs (AMD EPYC).", "r²SCAN relaxation of the glass in our DFT code, 6 runs (96 atoms): 173 to 681 s each on 16 vCPUs (AMD EPYC, Intel Xeon).", "levels of the glass in our DFT code, once with HSE06 and twice with dielectric-dependent PBE0, 6 runs (96 atoms): 316 to 1,322 s each on 16 vCPUs (AMD EPYC, Intel Xeon).", "melt and quench of the insulator on the channel with PET-MAD, 10 runs (228 atoms): 443 to 1,061 s each on 16 vCPUs (AMD EPYC, Intel Xeon).", "r²SCAN relaxation of the stack in our DFT code, 10 runs (228 atoms): 332 to 730 s each on 16 vCPUs (Intel Xeon)."]}